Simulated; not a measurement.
{"formula": "CaSn(BO3)2", "space_group": "R-3", "property": "point defect", "of": {"defect": "interstitial H"}, "method": {"name": "r²SCAN supercell at one k-point, searched from several starting structures in PBEsol, corrected for its size, and set against HSE06's band edges", "program": "VASP 6.6.1, with our DFT code for the band edges and the permittivity, and pydefect 0.10.1 for the correction", "known_error": "Hydrogen's levels were 0.07 eV from measured ones on average in eight semiconductors, though in wide gaps it came out deep where a shallow state is also seen; formation energies were 0.5 eV off for Schottky and Frenkel pairs, nearly all in halides, and a like calculation of neutral oxygen vacancies was 0.8 eV off."}, "notes": ["Charges from +1 to −1 were calculated, in a supercell of 80 atoms whose images lie 9.7 Å apart. There, at one mean-value k-point, away from Γ, VASP relaxed ten defect structures with PBEsol, and then, with r²SCAN, the best at each charge that the defect held. A relaxation stops, often at its first step in the second functional, once it is predicted to gain under 4 meV more in the first or 8 meV in the second, and that gain is counted. One that runs out of steps may have up to 50 meV left. The size correction (after Kumagai and Oba) uses a static permittivity of 7.6 to 9.0 by axis.", "Only its likeliest places were calculated, so a lower one may have been missed. Only the nearest neighbours are listed, so longer bonds may be left out. HSE06 often makes so wide a gap too narrow, by a few tenths of an eV or, in the widest, by over 2 eV, so levels may lie further from one edge or both than is given, and one just inside the true gap may be missed. The edges' error also passes into the formation energies of charged states, and of those with a shallow or localised carrier.", "The remaining notes are on the crystal's structure and ground state.", "The gap in r²SCAN is typically 20 to 30% too narrow, by our tests."], "structure": {"cell": {"a": 4.868, "c": 16.104}, "sites": [["Ca", "3a", 0, 0, 0], ["Sn", "3b", 0, 0, 0.5], ["B", "6c", 0, 0, 0.2396], ["O", "18f", 0.0292, 0.7331, 0.2419]], "relaxed_in": "r²SCAN", "starting_structure": "a measured one from the Crystallography Open Database"}, "values": {"host_band_gap_eV": 5.88, "stable_charges": [1, -1], "transition_levels": [{"charges": "+1/-1", "above_valence_band_eV": 4.13, "below_conduction_band_eV": 1.75}], "formation_energy_with_fermi_level_at_valence_band_top_eV": {"+1": -1.86, "0": 2.87, "-1": 6.4}, "formation_energy_with_fermi_level_in_mid_gap_eV": 1.08, "growth_for_these_energies": {"favours_the_defect": "most", "chemical_potentials_from_elements_at_0_K_eV": {"H": -0.71}, "in_equilibrium_with": ["H₂ gas at 1000 K and 1 bar"]}}, "ground_state": {"method": "r²SCAN", "program": "our DFT code", "energy_above_hull_meV_per_atom": 0, "magnetic_order": "none"}, "notes_on_the_results": {"notes": ["Aligned by the mean electrostatic potential, HSE06's valence-band top lies 0.85 eV below r²SCAN's, and its conduction-band bottom 0.27 eV above r²SCAN's, whose gap is 4.75 eV with the supercell's settings. These values leave out spin–orbit coupling, which hardly changes the ground state's gap. Unless it is said below, a deep level stays put while those edges move, so its depth changes by that edge's shift.", "The level (+1/−1) takes more than one electron at once (negative U), and there the charge 0 lies 0.60 eV higher.", "At a charge of +1, it has 1 O at 1.03 Å. At a charge of −1, it has 1 B at 1.22 Å.", "H₂ is taken as no richer than at 1000 K and 1 bar, and all else is at 0 K. Steam and hydrogen's other gaseous compounds are counted only as solids at 0 K, so in a crystal that hydrogen reduces easily the true formation energy is higher. With the Fermi level less than 1.86 eV above the valence-band top its energy is below zero, so it would form until it had pushed the Fermi level back."]}, "run_times": {"this_property": ["Our DFT code, r²SCAN single point (10 atoms, 98 k-points): 6 s on 4 vCPUs (AMD EPYC).", "Our DFT code, HSE06 single point (10 atoms, 4×4×4 k-mesh): 11 s on 16 vCPUs (AMD EPYC).", "Our DFT code, r²SCAN single point with band energies (10 atoms, 196 k-points, bands at 4 k-points): 8 s on 4 vCPUs (AMD EPYC).", "Our DFT code, r²SCAN DFPT Γ-point phonons, permittivity and Born charges with their ground state (10 atoms, 98 k-points, further k-points of its own for the field's response): 12 s on 16 vCPUs (AMD EPYC).", "pydefect, finite-size charge corrections, 10 runs: 2 to 3 s each on 4 vCPUs (Intel Xeon), summing to 29 s.", "Its runs, timed or not, include those on the perfect crystal, and any on an element, but not those behind its hull of competing phases."]}}